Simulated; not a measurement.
{"formula": "GaAlSb2", "space_group": "P-4m2", "property": "a dopant's or impurity's charge states, levels and formation energy", "of": {"defect": "Rh on Al's site"}, "series": ["Guests on Al's site in GaAlSb2 (P-4m2)", "Rh on Al's site in different crystals"], "results": {"r²SCAN+rVV10": {"method": {"name": "r²SCAN+rVV10 supercell at one k-point, searched from several starting structures in PBEsol, corrected for its size, and set against HSE06's band edges, with the energies of the states that are stable or nearly so from a larger supercell of 96 atoms at four k-points", "program": "VASP 6.6.1 for the supercells and the alignment of the band edges, and our DFT code for the host's permittivities, gap in HSE06 and competing phases, with our own scripts for the search, the relaxations and the size correction", "known_error": "As it's run here, against 33 measured levels of 4d and 5d metals on a site (21 in Si or Ge), this method was 0.18 eV off on average, or 14% of the gap (35% at worst), and mostly too high, where guessing mid-gap is 26% off. Any that it didn't find in the gap (5) count as at its edge. That passed our mark. The tests of the method as it's run here weren't blind: the calculation, and our rules for which values count, were refined after results on those cases had been seen, though nothing was fitted to them. Formation energies were checked only for 8 interstitial 3d metals in Si, and were 0.43 eV (16%) from measured ones on average, and mostly too low.", "formation_energies": "They are VASP's, all raised by 0.08 eV, which is our DFT code's difference from it on single points at a charge of 0, each with its own elements. That is because VASP's PAW files here are lighter."}, "values": {"host_band_gap_in_HSE06_eV": 1.09, "stable_charges": [1, 0, -1, -2], "transition_levels": [{"charges": "+1/0", "above_valence_band_eV": 0.42, "below_conduction_band_eV": 0.68}, {"charges": "0/-1", "above_valence_band_eV": 0.72, "below_conduction_band_eV": 0.37}, {"charges": "-1/-2", "above_valence_band_eV": 1.08, "below_conduction_band_eV": 0.01}], "formation_energy_with_fermi_level_at_valence_band_top_eV": {"+2": 2.82, "+1": 2.62, "0": 3.03, "-1": 3.75, "-2": 4.83, "-3": 6.46}, "formation_energy_with_fermi_level_in_mid_gap_eV": 3.03, "growth_for_these_energies": {"favours_the_defect": "most", "chemical_potentials_from_elements_at_0_K_eV": {"Rh": -1.83, "Al": -0.48}, "in_equilibrium_with": ["elemental Sb", "solid AlSb from the Materials Project", "solid RhAl from the Materials Project"]}, "unpaired_electrons": {"+1": 1, "0": null, "-1": null, "-2": null}, "capture_of_a_carrier": {"check_of_the_relaxation_energy": {"method": "r²SCAN+rVV10 in VASP, on its own structures, corrected for each cell's size", "in_the_first_supercell_at_one_k_point_eV": 0.21, "in_96_atoms_with_four_k_points_eV": 0.09, "note": "If the defect's level is nearly degenerate, those four can hide a real Jahn–Teller distortion, and that cell's value may itself be too low."}, "doubt": "In r²SCAN+rVV10 a larger supercell with four k-points makes the relaxation energy 57% lower. If the defect's level is nearly degenerate, those four can hide a real Jahn–Teller distortion, and that cell's value may itself be too low. Neither cell's value is known to be right. This capture's own is the first cell's, so it and the distance, Huang–Rhys factor, barrier and emission that go with it can't be trusted. The zero-phonon line doesn't depend on it.", "charge_before": 1, "captures": "electron", "zero_phonon_line_eV": 0.68, "relaxation_energy_eV": 0.21, "mean_phonon_energy_meV": 14, "huang_rhys_factor": null, "classical_barrier_to_nonradiative_capture_eV": null, "emission_peak_if_radiative_eV": null, "emission_width_at_300_K_eV": null}}, "bader_charges": {"method": "Bader's partition of r²SCAN+rVV10's density in our DFT code, on VASP's structures and spins, in units of e. They are usually much smaller than formal charges.", "by_the_cell's_charge": {"+1": {"guest": -0.43, "atom_that_it_replaces": 1.84, "nearest_neighbours": [{"element": "Sb", "count": 4, "mean_charge": -0.45, "in_the_perfect_crystal": -1.12}]}, "0": {"guest": -0.47, "atom_that_it_replaces": 1.84, "nearest_neighbours": [{"element": "Sb", "count": 4, "mean_charge": -0.48, "in_the_perfect_crystal": -1.12}]}, "−1": {"guest": -0.5, "atom_that_it_replaces": 1.84, "nearest_neighbours": [{"element": "Sb", "count": 4, "mean_charge": -0.53, "in_the_perfect_crystal": -1.12}]}, "−2": {"guest": -0.5, "atom_that_it_replaces": 1.84, "nearest_neighbours": [{"element": "Sb", "count": 4, "mean_charge": -0.59, "in_the_perfect_crystal": -1.12}]}}}, "second_code": {"method": "Our DFT code repeated the stable states in r²SCAN+rVV10 as single points on VASP's structures and spins, with its own PAW files and its own energies of the elements. It then searched each for a lower electronic state, with the spin free and the atoms held. The structures, the band edges, any change in a larger supercell and any hydrogen-like estimate are taken from the first calculation, so those aren't checked.", "levels_above_valence_band": {"(+1/0)": {"VASP_eV": 0.42, "dft_eV": 0.43, "difference_as_percent_of_the_gap": 1.0}, "(0/−1)": {"VASP_eV": 0.72, "dft_eV": 0.71, "difference_as_percent_of_the_gap": -0.7}, "(−1/−2)": {"VASP_eV": 1.08, "dft_eV": 1.07, "difference_as_percent_of_the_gap": -0.5}}, "formation_energy_from_the_elements_in_mid_gap": {"VASP_eV": 1.61, "dft_eV": 1.69, "difference_as_percent": 4.9}, "search_by_charge": {"+1": "It found no state more than 0.05 eV lower.", "0": "It found no state more than 0.05 eV lower.", "−1": "It found no state more than 0.05 eV lower.", "−2": "It found no state more than 0.05 eV lower."}}, "g0w0": {"method": "Our DFT code ran G₀W₀ from r²SCAN, without spin–orbit coupling, on the host's own cell, with a k-mesh of 5×5×3, and on the defect's closed shells, with the supercell's 48 sites and one k-point. A closed shell's quasiparticle gives the level with the atoms held, and our own code corrects that for the cell's size, taking its charge as a point. VASP's energy of the relaxation that follows is added where an electron leaves, and subtracted where one arrives. A level that takes several electrons at once is the mean of its steps. These levels weren't converged in the cell's size or checked against measurements, and a d or f level can depend strongly on the functional from which G₀W₀ starts.", "host's_gap_eV": 1.2, "levels": {"(0/−1)": {"r²SCAN+rVV10's_level_as_percent_of_HSE06's_gap": 66, "G₀W₀'s_level_above_its_valence_band_eV": 0.77, "as_percent_of_its_gap": 64, "steps": [{"from_charge": 0, "to_charge": -1, "G₀W₀'s_level_with_the_atoms_held_eV": 1.01, "r²SCAN+rVV10's_relaxation_energy_eV": 0.11, "change_in_a_larger_supercell_eV": -0.13}]}}}}, "HSE06": {"method": {"name": "HSE06 supercell at one k-point, with the atoms relaxed from where r²SCAN+rVV10 left them after a search in PBEsol, and also from where the other hybrid did, and corrected for its size, with r²SCAN+rVV10's changes of energy in a larger supercell of 96 atoms at four k-points", "program": "Our DFT code, after the semilocal runs in VASP 6.6.1, with our own scripts for the search, the relaxations and the size correction", "known_error": "As it's run here, against 33 measured levels of 4d and 5d metals on a site (21 in Si or Ge), this method was 0.12 eV off on average, or 10% of the gap (32% at worst), and mostly too high, where guessing mid-gap is 26% off. Any that it didn't find in the gap (6) count as at its edge. That passed our mark. The tests of the method as it's run here weren't blind: the calculation, and our rules for which values count, were refined after results on those cases had been seen, though nothing was fitted to them."}, "values": {"host_band_gap_eV": 1.09, "stable_charges": [1, 0, -1, -2], "transition_levels": [{"charges": "+1/0", "above_valence_band_eV": 0.25, "below_conduction_band_eV": 0.84}, {"charges": "0/-1", "above_valence_band_eV": 0.63, "below_conduction_band_eV": 0.46}, {"charges": "-1/-2", "above_valence_band_eV": 0.97, "below_conduction_band_eV": 0.13}], "capture_of_a_carrier": {"check_of_the_relaxation_energy": {"method": "r²SCAN+rVV10 in VASP, on its own structures, corrected for each cell's size", "in_the_first_supercell_at_one_k_point_eV": 0.11, "in_96_atoms_with_four_k_points_eV": 0.08}, "charge_before": -1, "captures": "hole", "zero_phonon_line_eV": 0.63, "relaxation_energy_eV": 0.14, "mean_phonon_energy_meV": 17, "huang_rhys_factor": 8.1, "classical_barrier_to_nonradiative_capture_eV": 0.45, "emission_peak_if_radiative_eV": 0.49, "emission_width_at_300_K_eV": 0.2}}}, "DD-RSH-CAM": {"method": {"name": "DD-RSH-CAM supercell at one k-point, with the atoms relaxed from where r²SCAN+rVV10 left them after a search in PBEsol, and corrected for its size, with r²SCAN+rVV10's changes of energy in a larger supercell of 96 atoms at four k-points", "program": "Our DFT code, after the semilocal runs in VASP 6.6.1, with our own scripts for the search, the relaxations and the size correction", "known_error": "As it's run here, against 31 measured levels of 4d and 5d metals on a site (21 in Si or Ge), this method was 0.17 eV off on average, or 13% of the gap (32% at worst), and mostly too high, where guessing mid-gap is 25% off. Any that it didn't find in the gap (6) count as at its edge. That passed our mark. It gave no value for 2 more. The tests of the method as it's run here weren't blind: the calculation, and our rules for which values count, were refined after results on those cases had been seen, though nothing was fitted to them."}, "values": {"host_band_gap_eV": 1.16, "stable_charges": [1, 0, -1, -2], "transition_levels": [{"charges": "+1/0", "above_valence_band_eV": 0.25, "below_conduction_band_eV": 0.91}, {"charges": "0/-1", "above_valence_band_eV": 0.51, "below_conduction_band_eV": 0.65}, {"charges": "-1/-2", "above_valence_band_eV": 1.0, "below_conduction_band_eV": 0.16}], "capture_of_a_carrier": {"check_of_the_relaxation_energy": {"method": "r²SCAN+rVV10 in VASP, on its own structures, corrected for each cell's size", "in_the_first_supercell_at_one_k_point_eV": 0.21, "in_96_atoms_with_four_k_points_eV": 0.09, "note": "If the defect's level is nearly degenerate, those four can hide a real Jahn–Teller distortion, and that cell's value may itself be too low."}, "doubt": "In r²SCAN+rVV10 a larger supercell with four k-points makes the relaxation energy 57% lower. If the defect's level is nearly degenerate, those four can hide a real Jahn–Teller distortion, and that cell's value may itself be too low. Neither cell's value is known to be right. This capture's own is the first cell's, so it and the distance, Huang–Rhys factor, barrier and emission that go with it can't be trusted. The zero-phonon line doesn't depend on it.", "charge_before": 1, "captures": "electron", "zero_phonon_line_eV": 0.91, "relaxation_energy_eV": 0.27, "mean_phonon_energy_meV": 13, "huang_rhys_factor": null, "classical_barrier_to_nonradiative_capture_eV": null, "emission_peak_if_radiative_eV": null, "emission_width_at_300_K_eV": null}}}}, "agreement": "The functionals r²SCAN+rVV10, HSE06 and DD-RSH-CAM agree that this defect can turn positive (a donor level) or negative (an acceptor level), and that it is stable at a charge of +1, 0, −1 and −2. A level counts here however deep it is, and needn't dope the crystal. Of the levels that can be compared, (0/−1) differs most: r²SCAN+rVV10, HSE06 and DD-RSH-CAM put it 66%, 58% and 44% of the way up their gaps, and differ by 22% of the gap. These results aren't independent: the hybrids start from r²SCAN+rVV10's structures and spins, or from each other's, and try no other charge, and r²SCAN+rVV10 takes HSE06's band edges. At a charge of −1 their spins differ, with a net moment of 1 μB in r²SCAN+rVV10, 1 μB in HSE06 and 3 μB in DD-RSH-CAM.", "formation_energy_from_the_elements_in_mid_gap": {"about": "The guest comes from its element at 0 K, and any atom that it replaces returns to its own, so no compound limits their chemical potentials. The Fermi level is in the middle of HSE06's gap, and each method has its own lowest charge there. The elements have r²SCAN's structures and magnetic orders in each method, but for weak moments and moves worth under 0.05 eV, and any change that r²SCAN found in a larger supercell is added in each. Unless it's noted otherwise, the r²SCAN and rev-vdW-DF2 values are VASP's, shifted by our DFT code's difference from it on single points in r²SCAN. The HSE06 value comes from the same code and supercells as its levels, with no dispersion forces. The rev-vdW-DF2 value comes from single points in VASP on r²SCAN's structures and spins, at each charge within 0.5 eV of the lowest in r²SCAN. HSE06's and rev-vdW-DF2's formation energies haven't been checked against measurements. HSE06's value rests on elemental Rh, and a hybrid is poorly suited to a metal with partly filled d bands.", "r²SCAN+rVV10": {"program": "VASP, shifted towards our DFT code", "charge": 0, "energy_eV": 1.69}, "HSE06": {"program": "our DFT code", "charge": 0, "energy_eV": 1.43, "by_charge_with_fermi_level_at_valence_band_top_eV": {"+1": 1.18, "0": 1.43, "−1": 2.06, "−2": 3.03}}, "rev-vdW-DF2": {"program": "VASP, shifted towards our DFT code", "charge": 0, "energy_eV": 1.49}, "agreement": {"on_the_sign": "they agree", "spread_eV": 0.26, "spread_as_percent_of_the_mean_size": 17}}, "explaining_quantities": {"about": "These are for the first supercell, and the charges that came out stable, except those whose energy is only an estimate. Each functional relaxes from the last one's structure, and stops once it's predicted to gain under 8 meV more (16 in r²SCAN, after its first step), so distances may be a few hundredths of an Å off its own minimum, or still the last one's. One k-point can split bonds that should be equal, by as much as 6% for a soft centre in a narrow gap, and so a splitting of that size doesn't show a real distortion. A guest's move off its site may be false too. Orbitals are Kohn–Sham ones at the supercell's one k-point, which misses the band edges, and count from that functional's own valence-band top with no correction for the cell's charge, so they aren't transition levels. The nearest atoms needn't all be bonded.", "host_band_edges_on_r²SCAN+rVV10's_structure_with_the_mean_potentials_aligned": {"r²SCAN+rVV10": {"valence_band_top_eV": 0.0, "conduction_band_bottom_eV": 0.73}, "HSE06": {"valence_band_top_eV": -0.23, "conduction_band_bottom_eV": 0.86}}, "host_static_permittivity_in_r²SCAN_principal_values": [13.6, 13.6, 13.6], "r²SCAN+rVV10": {"moments_and_shares": "within VASP's atomic spheres", "nearest_atoms_of_the_replaced_atom_Å": {"Sb": [2.66, 2.66, 2.66, 2.66]}, "by_charge": {"+1": {"nearest_atoms_Å": {"Sb": [2.55, 2.55, 2.55, 2.56]}, "guest_off_its_site_Å": 0.02, "largest_move_of_a_host_atom_Å": 0.14, "the_cell's_moment_μB": 1, "moment_on_the_guest_μB": 0.37, "highest_filled_orbital": {"eV": -0.05, "percent_on_the_guest": 38}, "lowest_empty_orbital": {"eV": 0.37, "percent_on_the_guest": 38}}, "0": {"is_settled": false, "nearest_atoms_Å": {"Sb": [2.54, 2.54, 2.54, 2.55]}, "guest_off_its_site_Å": 0.24, "largest_move_of_a_host_atom_Å": 0.26, "the_cell's_moment_μB": 0, "highest_filled_orbital": {"eV": 0.02, "percent_on_the_guest": 42}, "lowest_empty_orbital": {"eV": 0.64, "percent_on_the_guest": 42}}, "-1": {"is_settled": false, "nearest_atoms_Å": {"Sb": [2.53, 2.54, 2.55, 2.55]}, "guest_off_its_site_Å": 0.16, "largest_move_of_a_host_atom_Å": 0.24, "the_cell's_moment_μB": 1, "moment_on_the_guest_μB": 0.43, "highest_filled_orbital": {"eV": 0.43, "percent_on_the_guest": 40}, "lowest_empty_orbital": {"eV": 0.74, "percent_on_the_guest": 39}}, "-2": {"is_settled": false, "nearest_atoms_Å": {"Sb": [2.54, 2.54, 2.55, 2.55]}, "guest_off_its_site_Å": 0.15, "largest_move_of_a_host_atom_Å": 0.2, "the_cell's_moment_μB": 2, "moment_on_the_guest_μB": 0.81, "highest_filled_orbital": {"eV": 0.61, "percent_on_the_guest": 36}, "lowest_empty_orbital": {"eV": 1.03, "percent_on_the_guest": 52}}}}, "HSE06": {"moments_and_shares": "Hirshfeld's and Voronoi's, in our DFT code", "nearest_atoms_of_the_replaced_atom_Å": {"Sb": [2.65, 2.65, 2.66, 2.66]}, "by_charge": {"+1": {"nearest_atoms_Å": {"Sb": [2.55, 2.55, 2.55, 2.56]}, "guest_off_its_site_Å": 0.02, "largest_move_of_a_host_atom_Å": 0.15, "the_cell's_moment_μB": 1, "moment_on_the_guest_μB": 0.43, "highest_filled_orbital": {"eV": -0.16, "percent_on_the_guest": 20}, "lowest_empty_orbital": {"eV": 0.66, "percent_on_the_guest": 26}}, "0": {"nearest_atoms_Å": {"Sb": [2.53, 2.54, 2.54, 2.55]}, "guest_off_its_site_Å": 0.27, "largest_move_of_a_host_atom_Å": 0.27, "the_cell's_moment_μB": 0, "highest_filled_orbital": {"eV": -0.13, "percent_on_the_guest": 21}, "lowest_empty_orbital": {"eV": 0.98, "percent_on_the_guest": 28}}, "-1": {"nearest_atoms_Å": {"Sb": [2.53, 2.55, 2.56, 2.56]}, "guest_off_its_site_Å": 0.19, "largest_move_of_a_host_atom_Å": 0.26, "the_cell's_moment_μB": 1, "moment_on_the_guest_μB": 0.53, "highest_filled_orbital": {"eV": 0.35, "percent_on_the_guest": 23}, "lowest_empty_orbital": {"eV": 1.06, "percent_on_the_guest": 27}}, "-2": {"nearest_atoms_Å": {"Sb": [2.56, 2.56, 2.56, 2.56]}, "guest_off_its_site_Å": 0.17, "largest_move_of_a_host_atom_Å": 0.2, "the_cell's_moment_μB": 2, "moment_on_the_guest_μB": 1.02, "highest_filled_orbital": {"eV": 0.52, "percent_on_the_guest": 20}, "lowest_empty_orbital": {"eV": 1.55, "percent_on_the_guest": 36}}}}, "DD-RSH-CAM": {"moments_and_shares": "Hirshfeld's and Voronoi's, in our DFT code", "nearest_atoms_of_the_replaced_atom_Å": {"Sb": [2.65, 2.65, 2.65, 2.65]}, "by_charge": {"+1": {"nearest_atoms_Å": {"Sb": [2.54, 2.54, 2.54, 2.55]}, "guest_off_its_site_Å": 0.01, "largest_move_of_a_host_atom_Å": 0.16, "the_cell's_moment_μB": 1, "moment_on_the_guest_μB": 0.56, "highest_filled_orbital": {"eV": -0.19, "percent_on_the_guest": 17}, "lowest_empty_orbital": {"eV": 0.69, "percent_on_the_guest": 23}}, "0": {"nearest_atoms_Å": {"Sb": [2.53, 2.53, 2.53, 2.54]}, "guest_off_its_site_Å": 0.28, "largest_move_of_a_host_atom_Å": 0.29, "the_cell's_moment_μB": 0, "highest_filled_orbital": {"eV": -0.18, "percent_on_the_guest": 17}, "lowest_empty_orbital": {"eV": 1.04, "percent_on_the_guest": 27}}, "-1": {"nearest_atoms_Å": {"Sb": [2.59, 2.59, 2.59, 2.59]}, "guest_off_its_site_Å": 0.04, "largest_move_of_a_host_atom_Å": 0.1, "the_cell's_moment_μB": 3, "moment_on_the_guest_μB": 1.55, "highest_filled_orbital": {"eV": 0.27, "percent_on_the_guest": 12}, "lowest_empty_orbital": {"eV": 1.37, "percent_on_the_guest": 36}}, "-2": {"nearest_atoms_Å": {"Sb": [2.57, 2.57, 2.58, 2.58]}, "guest_off_its_site_Å": 0.2, "largest_move_of_a_host_atom_Å": 0.19, "the_cell's_moment_μB": 2, "moment_on_the_guest_μB": 1.21, "highest_filled_orbital": {"eV": 0.44, "percent_on_the_guest": 15}, "lowest_empty_orbital": {"eV": 1.76, "percent_on_the_guest": 33}}}}}, "structure": {"host": {"relaxed_in": "r²SCAN+rVV10", "relaxed_by": "our DFT code", "cell": {"a": 4.338, "c": 6.129}, "sites": [["Ga", "1a", 0, 0, 0], ["Al", "1c", 0.5, 0.5, 0.5], ["Sb", "2g", 0, 0.5, 0.2487]], "starting_structure": "an ordered model of a disordered alloy, made by putting other elements into a structure from the Materials Project or the Crystallography Open Database and relaxing it with the learned potential PET-OMat"}, "defect_in_r²SCAN+rVV10": {"supercell_vectors_Å": [[-4.338, -8.677, -6.129], [4.338, -8.677, 6.129], [-8.677, 4.338, 6.129]], "the_16_nearest_atoms_from_the_guest_by_charge_Å": {"+1": [["Sb", 2.14, 0.0, -1.39], ["Sb", -2.14, 0.01, -1.39], ["Sb", -0.03, 2.09, 1.46], ["Sb", -0.01, -2.11, 1.45], ["Ga", 2.13, -2.15, -3.0], ["Ga", 2.15, 2.13, 3.01], ["Ga", 2.15, 2.17, -2.99], ["Ga", 2.15, -2.15, 3.02], ["Ga", -2.16, -2.15, -3.02], ["Ga", -2.15, 2.17, -3.03], ["Ga", -2.18, -2.14, 3.03], ["Ga", -2.18, 2.15, 3.04], ["Al", 0.0, -4.36, -0.05], ["Al", -0.02, 4.37, -0.02], ["Al", 4.4, -0.02, 0.02], ["Al", -4.4, 0.02, 0.04]], "0, not settled": [["Sb", 2.29, 0.0, -1.09], ["Sb", -2.28, 0.01, -1.12], ["Sb", -0.02, 1.98, 1.59], ["Sb", 0.0, -2.0, 1.6], ["Ga", 2.16, -2.13, -2.72], ["Ga", 2.17, 2.13, -2.72], ["Ga", -2.18, -2.12, -2.77], ["Ga", -2.18, 2.14, -2.77], ["Al", 0.02, -4.32, 0.18], ["Al", -0.05, 4.33, 0.2], ["Ga", 2.12, 2.12, 3.19], ["Ga", 2.13, -2.13, 3.21], ["Ga", -2.13, -2.13, 3.21], ["Ga", -2.14, 2.12, 3.22], ["Al", -4.52, 0.03, 0.26], ["Al", 4.55, -0.02, 0.24]], "-1, not settled": [["Sb", 0.0, 1.97, 1.59], ["Sb", 0.02, -1.95, 1.63], ["Sb", 2.23, 0.03, -1.23], ["Sb", -2.21, 0.03, -1.27], ["Ga", 2.19, -2.1, -2.84], ["Ga", -2.18, -2.11, -2.86], ["Ga", 2.21, 2.14, -2.85], ["Ga", -2.2, 2.14, -2.88], ["Al", 0.02, -4.24, 0.15], ["Al", -0.02, 4.27, 0.15], ["Ga", -2.12, 2.14, 3.18], ["Ga", 2.14, 2.16, 3.17], ["Ga", -2.12, -2.15, 3.2], ["Ga", 2.14, -2.15, 3.2], ["Al", -4.43, 0.02, 0.15], ["Al", 4.47, 0.01, 0.14]], "-2, not settled": [["Sb", -2.19, -0.01, -1.29], ["Sb", 2.21, -0.01, -1.26], ["Sb", 0.0, 2.01, 1.56], ["Sb", 0.01, -2.02, 1.56], ["Ga", 2.2, 2.11, -2.85], ["Ga", -2.2, 2.1, -2.87], ["Ga", 2.21, -2.11, -2.86], ["Ga", -2.2, -2.12, -2.87], ["Al", 0.01, -4.29, 0.18], ["Al", -0.05, 4.29, 0.18], ["Ga", -2.09, 2.16, 3.16], ["Ga", -2.09, -2.18, 3.17], ["Ga", 2.1, 2.18, 3.17], ["Ga", 2.1, -2.19, 3.17], ["Al", -4.41, 0.0, 0.13], ["Al", 4.43, 0.01, 0.13]]}}}, "notes": {"on all the methods": ["Charges from +2 to −4 were calculated, in a supercell of 48 atoms whose images lie 11.5 Å apart. There, at one mean-value k-point, away from Γ, VASP relaxed 54 defect structures with PBEsol, and then, with r²SCAN+rVV10, the best at each charge that the defect held. A relaxation stops, often at its first step in the second functional, once it is predicted to gain under 4 meV more in the first or 8 meV in the second (16 after its first step), and that gain is counted. One that runs out of steps may have up to 50 meV left. The size correction (after Kumagai and Oba) uses a static permittivity of 13.6. Of the structures in PBEsol, 28 began from random distortions, at charges of +2, +1, 0, −1 and −2. Where PBEsol left other forms near the best there, the lowest few were relaxed in r²SCAN+rVV10 too. That stage found no clearly lower state that is counted. Since the first supercell's size can decide between close structures, one more of them, at a charge of −1, was relaxed in r²SCAN+rVV10 in a larger one too. No clearly lower state came of that.", "An electron that might trap itself beside it wasn't sought.", "Only the nearest neighbours are listed, so longer bonds may be left out.", "Every value leaves out spin–orbit coupling, which in r²SCAN+rVV10 narrows the host's gap by 0.21 eV (28%).", "The host was relaxed with its symmetry kept. On a coarser k-mesh that both codes took, VASP's gap with the supercell's PAW files differs from our DFT code's in HSE06 by +0.032 eV (+2.9%), and in DD-RSH-CAM by +0.132 eV (+11.2%). The conduction-band bottom is set by our DFT code's gap, so depths below it from VASP's cells would change by as much against VASP's own.", "DD-RSH-CAM's share of exact exchange comes from the electronic permittivity in r²SCAN, and wasn't made self-consistent. Fitted to the screening in the random-phase approximation on r²SCAN's bands, its inverse range is 1.15 Å⁻¹.", "The search can still miss a lower structure. In 91 settled defects of a random sample, twelve further random starting structures at each charge that they held lowered the least energy at some Fermi level by over 0.1 eV in 11, in r²SCAN's first supercell. The median of those falls was 0.4 eV (17% of the gap), and the largest 1.9 eV. Counting unstable charges too, 27 of 424 states fell by over 0.1 eV. This record's values include no such further random structures.", "To scale any error here, 0.1 eV is 9.1% of this crystal's gap in HSE06. The tests and other runs of ours that the methods' notes cite mostly used earlier builds of the programs."], "on r²SCAN+rVV10": ["Aligned by the mean electrostatic potential, HSE06's valence-band top lies 0.23 eV below r²SCAN+rVV10's, and its conduction-band bottom 0.13 eV above r²SCAN+rVV10's, whose gap is 0.73 eV with the supercell's settings. Unless it is said below, a deep level stays put while those edges move, so its depth changes by that edge's shift.", "With r²SCAN+rVV10, VASP also relaxed the states that are stable or nearly so in a larger supercell, of 96 atoms whose images lie 15.0 Å apart, and corrected them likewise. That changed their energies by +0.20 eV at +1, +0.28 eV at 0, +0.15 eV at −1 and +0.05 eV at −2. In that cell they and the perfect crystal were last relaxed with four k-points in place of one, which by itself changed their energies by up to 0.14 eV. The results include those changes, while the structures and the relaxation that follows a capture are the first cell's. Any other charge takes the change of the nearest one that was repeated. Counting from the valence-band top, the first cell alone gave (+1/0) at 0.33 eV; (0/−1) at 0.85 eV. A still larger cell might move (0/−1), (−1/−2) and the formation energy by up to as much again, either way.", "Where one more hole or electron leaves the structure and the other spins much as they were, the number of such carriers that are taken to move with their band edge grows by at most one, and beyond the stable charges it doesn't fall. ", "At a charge of 0, it has 4 Sb at 2.54 Å, where Al had 4 Sb at 2.66 Å. At a charge of −1, with one unpaired electron and 65% of the atoms' spin on one Rh, it has 4 Sb at 2.54 Å, where Al had 4 Sb at 2.66 Å. At a charge of +1, with one unpaired electron and 57% of the atoms' spin on one Rh, it has 4 Sb at 2.55 Å, where Al had 4 Sb at 2.66 Å. At a charge of −2, with two unpaired electrons and 62% of the atoms' spin on one Rh, it has 4 Sb at 2.55 Å, where Al had 4 Sb at 2.66 Å.", "These energies put the crystal 4 meV per atom above its competing phases of other formulas, which is within the functional's error, so it is taken as level with them, which narrows the chemical potentials' range or fixes them.", "At a charge of +1 the defect can capture an electron from the conduction-band bottom, which frees 0.68 eV. The atoms then move, by 4.9 amu^½ Å in mass-weighted distance, and give 0.21 eV to phonons. By the forces that set off that motion, the phonons' mean energy is 14 meV. Any error in HSE06's gap passes into these energies. This isn't the light of a transition within Rh's own d or f shells, which wasn't calculated. In our tests of an earlier version of this method in GaN, emission peaks were 0.15 to 0.9 eV too low, or 4 to 26% of its gap. In r²SCAN+rVV10 a larger supercell with four k-points makes the relaxation energy 57% lower. If the defect's level is nearly degenerate, those four can hide a real Jahn–Teller distortion, and that cell's value may itself be too low. Neither cell's value is known to be right. This capture's own is the first cell's, so it and the distance, Huang–Rhys factor, barrier and emission that go with it can't be trusted. The zero-phonon line doesn't depend on it.", "Where Rh has a partly filled d or f shell, its levels are less sure, since r²SCAN misplaces such a shell. The spin isn't settled, since in the first supercell, with two unpaired electrons the charge of 0 lies only about 0.06 eV higher than with none; and with three unpaired electrons the charge of −1 lies only about 0.02 eV higher than with one; and with no unpaired electrons the charge of −2 lies only about 0.05 eV higher than with two. That near the conduction-band bottom, and at so high a charge, (−1/−2) may not lie in the gap at all, given the error of the correction for the cell's size. No sure result came of the search for a distortion that traps a hole at a charge of 0, so a lower state at a charge of +1 may have been missed.", "With the Fermi level at the valence-band top, the formation energy is 8.48 eV at a charge of −4. By these runs that charge is never stable, and in a larger cell the defect may not keep it.", "At a charge of +2 and −3, where it isn't stable, the last carriers may be the band's own, which only so small a cell holds near the defect. The level (−1/−2) lies inside r²SCAN's own conduction band, and would leave the gap if it moved with that edge to HSE06's.", "The chemical potentials rest on energies at 0 K in r²SCAN+rVV10, by our DFT code, of the elements, the host and any competing phases, each relaxed within its symmetry and searched for lower magnetic states in small cells. Those phases were picked from lists of known and predicted crystals by earlier calculations and learned potentials' estimates, so one may have been missed. Unmeasured cells that seem to be only the host with a little of the guest weren't counted."], "on HSE06": ["Our DFT code then relaxed the perfect cell and eleven of the defect's structures in HSE06, on the same lattice but without dispersion forces. The perfect cell's atoms moved by up to 0.01 Å, which gained 0.00 eV, and the defect's structures were given the same moves beforehand. The valence-band top and the gap of 1.09 eV are HSE06's by our DFT code for the crystal's own cell, whose atoms were relaxed likewise, but on a k-mesh and with its symmetry kept. That hardly changed the gap.", "At each structure's end our DFT code searched for a lower electronic state, with the net spin free. The atoms were held in that search, so it can miss a state that is lower only once they have moved. For the states that count it found none more than 0.03 eV lower.", "At a charge of −1 the defect was also relaxed from the structure and spin that it has in DD-RSH-CAM, which gave no clearly lower state that it holds tightly.", "With r²SCAN+rVV10, VASP also relaxed the states that are stable or nearly so in a larger supercell, of 96 atoms whose images lie 15.0 Å apart, and corrected them likewise. That changed their energies by +0.20 eV at +1, +0.28 eV at 0, +0.15 eV at −1 and +0.05 eV at −2. In that cell they and the perfect crystal were last relaxed with four k-points in place of one, which by itself changed their energies by up to 0.14 eV. HSE06 wasn't run in that cell, and its energies at those charges are given the same changes. A still larger cell might move a level by up to as much again, either way. Any other charge takes the change of the nearest one that was repeated.", "As the Fermi level rises through the gap, the defect's charge goes from +1 to 0, then −1, then −2. (+1/0) lies 0.25 eV above the valence-band top and 0.84 eV below the conduction-band bottom. (0/−1) lies 0.63 eV above the valence-band top and 0.46 eV below the conduction-band bottom. (−1/−2) lies 0.97 eV above the valence-band top and 0.13 eV below the conduction-band bottom.", "Counting from the valence-band top, the study from r²SCAN+rVV10's energies, in the same gap, has (+1/0) at 0.42 eV; (0/−1) at 0.72 eV; (−1/−2) at 1.08 eV.", "At a charge of 0, it has 4 Sb at 2.54 Å, where Al had 4 Sb at 2.66 Å, and lies 0.3 Å off the site. At a charge of +1, with one unpaired electron and 43% of the atoms' spin on one Rh, it has 4 Sb at 2.55 Å, where Al had 4 Sb at 2.66 Å. At a charge of −1, with one unpaired electron and 52% of the atoms' spin on one Rh, it has 4 Sb at 2.53 to 2.56 Å, where Al had 4 Sb at 2.66 Å. At a charge of −2, with two unpaired electrons and 51% of the atoms' spin on one Rh, it has 4 Sb at 2.56 Å, where Al had 4 Sb at 2.66 Å.", "The defect's own relaxation in HSE06 gained 0.00 eV at +2, 0.00 eV at +1, 0.01 eV at 0, 0.01 eV at −1, 0.01 eV at −2, 0.01 eV at −3 and 0.01 eV at −4.", "At a charge of −1 the defect can capture a hole from the valence-band top, which frees 0.63 eV. The atoms then move, by 3.6 amu^½ Å in mass-weighted distance, and give 0.14 eV to phonons, so the emission peaks at 0.49 eV. By the forces that set off that motion, the phonons' mean energy is 17 meV, and so the Huang–Rhys factor is 8.1. That makes the band 0.11 eV wide at half its height in the cold, and 0.20 eV at 300 K. The two states' parabolas cross 0.45 eV up, which is the classical barrier to capture without light. Any error in HSE06's gap passes into these energies. Stiff modes rule the phonons' mean energy, so the Huang–Rhys factor is a lower bound. This isn't the light of a transition within Rh's own d or f shells, which wasn't calculated. This hybrid's light, as it's calculated here, wasn't checked against measurement.", "Where Rh has a partly filled d or f shell, its levels are less sure, since its starting structures and spins come from semilocal functionals, and a hybrid too can misplace such a shell. That near the conduction-band bottom, and at so high a charge, (−1/−2) may not lie in the gap at all, given the error of the correction for the cell's size. No sure result came of the search for a distortion that traps a hole at a charge of 0, so a lower state at a charge of +1 may have been missed."], "on DD-RSH-CAM": ["Our DFT code then relaxed the perfect cell and ten of the defect's structures in DD-RSH-CAM, on the same lattice but without dispersion forces. The perfect cell's atoms moved by up to 0.02 Å, which gained 0.02 eV, and the defect's structures were given the same moves beforehand. The valence-band top and the gap of 1.16 eV are DD-RSH-CAM's by our DFT code for the crystal's own cell, whose atoms were relaxed likewise, but on a k-mesh and with its symmetry kept. That narrowed the gap by 0.01 eV. DD-RSH-CAM's share of exact exchange falls from 100% at short range to 8% at long range, which is the inverse of the crystal's electronic permittivity, and is half way between at 0.4 Å.", "At each structure's end our DFT code searched for a lower electronic state, with the net spin free. The atoms were held in that search, so it can miss a state that is lower only once they have moved. For the states that count it found none more than 0.03 eV lower.", "With r²SCAN+rVV10, VASP also relaxed the states that are stable or nearly so in a larger supercell, of 96 atoms whose images lie 15.0 Å apart, and corrected them likewise. That changed their energies by +0.20 eV at +1, +0.28 eV at 0, +0.15 eV at −1 and +0.05 eV at −2. In that cell they and the perfect crystal were last relaxed with four k-points in place of one, which by itself changed their energies by up to 0.14 eV. DD-RSH-CAM wasn't run in that cell, and its energies at those charges are given the same changes. A still larger cell might move a level by up to as much again, either way. Any other charge takes the change of the nearest one that was repeated.", "As the Fermi level rises through the gap, the defect's charge goes from +1 to 0, then −1, then −2. (+1/0) lies 0.25 eV above the valence-band top and 0.91 eV below the conduction-band bottom. (0/−1) lies 0.51 eV above the valence-band top and 0.65 eV below the conduction-band bottom. (−1/−2) lies 1.00 eV above the valence-band top and 0.16 eV below the conduction-band bottom.", "Counting from the valence-band top, the study from r²SCAN+rVV10's energies, in HSE06's gap of 1.1 eV, has (+1/0) at 0.42 eV; (0/−1) at 0.72 eV; (−1/−2) at 1.08 eV. That puts (+1/0) 0.68 eV, (0/−1) 0.37 eV and (−1/−2) 0.01 eV below HSE06's conduction-band bottom.", "At a charge of 0, it has 4 Sb at 2.53 Å, where Al had 4 Sb at 2.65 Å, and lies 0.3 Å off the site. At a charge of +1, with one unpaired electron and 55% of the atoms' spin on one Rh, it has 4 Sb at 2.54 Å, where Al had 4 Sb at 2.65 Å. At a charge of −1, with three unpaired electrons and 51% of the atoms' spin on one Rh, it has 4 Sb at 2.59 Å, where Al had 4 Sb at 2.65 Å. At a charge of −2, with two unpaired electrons and 60% of the atoms' spin on one Rh, it has 4 Sb at 2.57 Å, where Al had 4 Sb at 2.65 Å.", "The defect's own relaxation in DD-RSH-CAM gained 0.01 eV at +2, 0.00 eV at +1, 0.01 eV at 0, 0.02 eV at −1, 0.04 eV at −2, 0.02 eV at −3 and 0.01 eV at −4.", "At a charge of +1 the defect can capture an electron from the conduction-band bottom, which frees 0.91 eV. The atoms then move, by 5.7 amu^½ Å in mass-weighted distance, and give 0.27 eV to phonons. By the forces that set off that motion, the phonons' mean energy is 13 meV. Any error in DD-RSH-CAM's gap passes into these energies. This isn't the light of a transition within Rh's own d or f shells, which wasn't calculated. This hybrid's light, as it's calculated here, wasn't checked against measurement. In r²SCAN+rVV10 a larger supercell with four k-points makes the relaxation energy 57% lower. If the defect's level is nearly degenerate, those four can hide a real Jahn–Teller distortion, and that cell's value may itself be too low. Neither cell's value is known to be right. This capture's own is the first cell's, so it and the distance, Huang–Rhys factor, barrier and emission that go with it can't be trusted. The zero-phonon line doesn't depend on it.", "Where Rh has a partly filled d or f shell, its levels are less sure, since its starting structures and spins come from semilocal functionals, and a hybrid too can misplace such a shell. That near the conduction-band bottom, and at so high a charge, (−1/−2) may not lie in the gap at all, given the error of the correction for the cell's size. No sure result came of the search for a distortion that traps a hole at a charge of 0, so a lower state at a charge of +1 may have been missed."]}, "run_times": ["HSE06 single point, with a search for lower states, in our DFT code, 2 runs (48 atoms): 156 to 228 s each on 8 vCPUs (AMD EPYC).", "HSE06 relaxation, with a search for lower states, in our DFT code, 12 runs (48 atoms): 222 to 1,211 s each on 8 vCPUs (AMD EPYC, Intel Xeon).", "HSE06 band edges of the host in our DFT code, 2 runs (4 atoms): 12 to 14 s each on 16 vCPUs (Intel Xeon).", "HSE06 relaxation of the host's own cell in our DFT code (4 atoms): 20 s on 8 vCPUs (Intel Xeon).", "DD-RSH-CAM single point, with a search for lower states, in our DFT code, 2 runs (48 atoms): 185 to 342 s each on 8 vCPUs (AMD EPYC, Intel Xeon).", "DD-RSH-CAM relaxation, with a search for lower states, in our DFT code, 11 runs (48 atoms): 171 to 2,183 s each on 8 vCPUs (AMD EPYC, Intel Xeon).", "DD-RSH-CAM band edges of the host in our DFT code, 2 runs (4 atoms): 16 to 21 s each on 16 vCPUs (Intel Xeon).", "DD-RSH-CAM relaxation of the host's own cell in our DFT code (4 atoms): 11 s on 8 vCPUs (AMD EPYC).", "HSE06 single point of a reference in our DFT code, 2 runs (1 atoms): 7 to 16 s each on 8 vCPUs (AMD EPYC).", "r²SCAN+rVV10 single point, with a search for lower states, in our DFT code, 5 runs (48 atoms): 68 to 412 s each on 8 vCPUs (AMD EPYC, Intel Xeon).", "r²SCAN+rVV10 single point of a reference in our DFT code, 2 runs (1 atoms): 2 to 3 s each on 8 vCPUs (AMD EPYC).", "G₀W₀ of the host in our DFT code (4 atoms): 13 s on 16 vCPUs (AMD EPYC).", "G₀W₀ of a doped supercell in our DFT code (48 atoms): 241 s on 16 vCPUs (Intel Xeon)."]}